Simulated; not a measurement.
{"formula": "Tl2Pu3TeO12", "space_group": "P-1", "property": "electric field gradients and quadrupole couplings", "method": {"name": "r²SCAN+U (U = 1 eV on Pu)", "program": "dft", "known_error": "In our tests on 74 crystals, none a known magnet or with a U, 83 quadrupole couplings lay typically 10% from the measured ones, but small ones can be far off, and in four salts with nearly degenerate d orbitals Fe's Mössbauer splittings were mostly 1.6 to 3 times too large."}, "notes": ["The gradients are for atoms at rest. Vzz is the tensor's principal value of largest size. A coupling is the size of eQVzz/h, for the isotope's tabulated quadrupole moment Q (Stone, IAEA, INDC(NDS)-0833, 2021). A site's number counts its element's sites in the structure's order.", "Spin–orbit coupling is left out, which can move the gradients at and beside Tl, Pu and Te. In our tests it moved some heavy elements' by next to nothing, and Bi's in Bi₂Se₃ by over half.", "We haven't compared a gradient at Tl with measurement, so the known error doesn't cover it.", "The gradients are those of the magnetic state, whose order, uneven filling of the orbitals or slight distortion can give a site a gradient or an asymmetry that the structure's symmetry forbids. Where it makes a site's atoms differ, the largest is given. An NQR line leaves out the hyperfine field of that order, which would split it.", "The remaining notes are on the crystal's structure and ground state.", "r²SCAN+U can choose the wrong magnetic order, or give one to a crystal that really has none.", "With a U, an order of the f orbitals can distort a crystal far more than it really does."], "caution": "The crystal's structure or ground state is in some doubt; see the notes after the results.", "values": {"sites": {"Tl": {"Vzz_1e21_V_per_m2": -18.0, "asymmetry": 0.36}, "Pu1": {"Vzz_1e21_V_per_m2": null}, "Pu2": {"Vzz_1e21_V_per_m2": null}, "Pu3": {"Vzz_1e21_V_per_m2": null}, "Te": {"Vzz_1e21_V_per_m2": 13.8, "asymmetry": 0.45}, "O1": {"Vzz_1e21_V_per_m2": 4.43, "asymmetry": 0.49, "Vzz_axis": "towards a neighbouring Pu", "isotope": "17O", "quadrupole_coupling_size_MHz": 2.74, "highest_NQR_line_MHz": 0.789}, "O2": {"Vzz_1e21_V_per_m2": 11.8, "asymmetry": 0.45, "Vzz_axis": "towards a neighbouring Te", "isotope": "17O", "quadrupole_coupling_size_MHz": 7.32, "highest_NQR_line_MHz": 2.12}, "O3": {"Vzz_1e21_V_per_m2": 5.31, "asymmetry": 0.23, "Vzz_axis": "towards a neighbouring Pu", "isotope": "17O", "quadrupole_coupling_size_MHz": 3.29, "highest_NQR_line_MHz": 0.976}, "O4": {"Vzz_1e21_V_per_m2": 4.52, "asymmetry": 0.45, "Vzz_axis": "towards a neighbouring Pu", "isotope": "17O", "quadrupole_coupling_size_MHz": 2.8, "highest_NQR_line_MHz": 0.809}, "O5": {"Vzz_1e21_V_per_m2": 9.13, "asymmetry": 0.47, "Vzz_axis": "towards a neighbouring Te", "isotope": "17O", "quadrupole_coupling_size_MHz": 5.65, "highest_NQR_line_MHz": 1.63}, "O6": {"Vzz_1e21_V_per_m2": 11.0, "asymmetry": 0.07, "Vzz_axis": "towards a neighbouring Te", "isotope": "17O", "quadrupole_coupling_size_MHz": 6.84, "highest_NQR_line_MHz": 2.05}}}, "structure": {"cell": {"a": 7.746, "b": 7.802, "c": 7.823, "alpha": 60.8, "beta": 61.39, "gamma": 61.87}, "sites": [["Tl", "2i", 0.2219, 0.7018, 0.4448], ["Pu", "1a", 0, 0, 0], ["Pu", "1e", 0.5, 0.5, 0], ["Pu", "1f", 0.5, 0, 0.5], ["Te", "1d", 0.5, 0, 0], ["O", "2i", 0.1536, 0.7181, 0.0713], ["O", "2i", 0.2111, 0.0527, 0.0748], ["O", "2i", 0.2228, 0.0566, 0.6481], ["O", "2i", 0.4419, 0.3399, 0.288], ["O", "2i", 0.4483, 0.9474, 0.2907], ["O", "2i", 0.462, 0.2876, 0.918]], "relaxed_in": "r²SCAN+U (U = 1 eV on Pu)", "starting_structure": "a calculated one from the Alexandria database"}, "ground_state": {"method": "r²SCAN+U", "program": "dft", "energy_above_hull_meV_per_atom": 191, "magnetic_order": "ferromagnetic", "kind_of_order_is_decided_in_this_method": false}, "notes_on_the_results": {"notes": ["In 10²¹ V/m², Vzz comes out as −60.7 (asymmetry 0.50) at Pu1, −58.1 (asymmetry 0.44) at Pu2 and +91.5 (asymmetry 0.67) at Pu3. That isn't given as a value, since the f shell may be partly filled, and this calculation can't be relied on for which of its orbitals are filled.", "By Löwdin's projections, O2's p orbital along the axis of Vzz holds 1.46 electrons, and the two across it 1.76 each on average; O5's p orbital along the axis of Vzz holds 1.48 electrons, and the two across it 1.70 each on average; O6's p orbital along the axis of Vzz holds 1.46 electrons, and the two across it 1.75 each on average. These counts move charge from anions to cations, so they compare only between sites with like neighbours, and to about 0.03 electron. In our tests such counts followed large changes of a gradient, but not always those of about 10%.", "The remaining notes are on the crystal's structure and ground state.", "The crystal's relaxation moved far from the starting structure.", "The crystal's relaxation began in space group R-3m with 18 atoms in the primitive cell, and didn't keep that symmetry.", "The ground state's moments on plutonium are the spins alone, without the orbital moments that spin–orbit coupling brings. The real moments on plutonium, and their order, may be quite different, or they may vanish.", "The magnetic order is undecided, since the lowest states are too close to rank with confidence.", "The gap depends on the order: in r²SCAN+U and on the same k-points, another state, with opposed spins and no net moment, has a gap that is 0.10 eV wider.", "The electrons with a U may settle in several states, and this is the lowest that a search found in this cell."]}, "run_times": {"this_property": ["r²SCAN+U single point with electric field gradients (18 atoms, 144 k-points, spin-polarised): 86 s on 16 vCPUs (AMD EPYC).", "r²SCAN+U single point (18 atoms, 144 k-points, spin-polarised): 3.6 min on 16 vCPUs (Intel Xeon).", "Together these used 80 vCPU-minutes."]}}